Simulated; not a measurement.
{"formula": "CsGdS2", "space_group": "P6_3/mmc", "property": "electronic permittivity and Born charges", "method": {"name": "HSE06 perturbation theory, with the ions held, on the structure from r²SCAN+rVV10, in its magnetic order and averaged over that order's domains", "program": "dft", "known_error": "In our tests of HSE06 on 15 magnetic insulators, beside four in which it gave no value or didn't finish, the electronic permittivity was typically 6% from the measured one, and no crystal's mean error was much over 10%, except in two compounds of Eu, whose values were 20 and 51% too high."}, "notes": ["The indices and the reflectance, at normal incidence, hold well below the gap and above the vibrations, and the polarisability is by Clausius and Mossotti's relation. A single permittivity is a mean over directions, and the single index and the reflectance follow from the mean electronic permittivity. The principal indices are listed lowest first, and the birefringence is their spread.", "Tensors have x along a and y in the plane of a and b, and a Born tensor is that of the atom at its site's listed position, with a row for each direction of the field.", "The structure's stability wasn't tested in HSE06.", "The remaining notes are on the crystal's structure and ground state.", "The gap in r²SCAN+rVV10 is typically 20 to 30% too narrow, by our tests.", "r²SCAN+rVV10 can choose the wrong magnetic order, or give one to a crystal that really has none."], "caution": "Some of these results are doubtful; see the notes after them.", "values": {"electronic_permittivity": 4.54, "refractive_index": 2.13, "principal_refractive_indices": [2.051, 2.171, 2.171], "birefringence": 0.12, "reflectance_below_the_gap": 0.131, "electronic_polarisability_Å3_per_formula_unit": 15.1, "electronic_permittivity_tensor": [[4.71, 0, 0], [0, 4.71, 0], [0, 0, 4.21]], "born_charges_e": [{"site": "Cs", "mean": 1.4, "tensor": [[1.05, 0, 0], [0, 1.05, 0], [0, 0, 2.1]]}, {"site": "Gd", "mean": 3.55, "tensor": [[4.27, 0, 0], [0, 4.27, 0], [0, 0, 2.12]]}, {"site": "S", "mean": -2.48, "tensor": [[-2.66, 0, 0], [0, -2.66, 0], [0, 0, -2.11]]}]}, "structure": {"cell": {"a": 4.104, "c": 16.028}, "sites": [["Cs", "2c", "1/3", "2/3", 0.25], ["Gd", "2a", 0, 0, 0], ["S", "4f", "1/3", "2/3", 0.5924]], "relaxed_in": "r²SCAN+rVV10", "starting_structure": "a measured one from the Crystallography Open Database"}, "ground_state": {"method": "r²SCAN+rVV10", "program": "dft", "energy_above_hull_meV_per_atom": 0, "magnetic_order": "antiferromagnetic"}, "notes_on_the_results": {"notes": ["Those differ slightly, which adds to the error of any difference between the runs, and can by itself fail a check.", "The field's k-mesh was a little too coarse. So HSE06's response is corrected by half of the change that PBEsol shows from that mesh to a converged one, since HSE06's electronic permittivity changed by about that share in our tests. Uncorrected, the mean electronic permittivity is 4.47."]}, "run_times": {"this_property": ["HSE06 single point (16 atoms, 12 k-points, spin-polarised): 28 s on 16 vCPUs (Intel Xeon).", "HSE06 DFPT permittivity and Born charges with their ground state (16 atoms, 12 k-points, spin-polarised): 18 min on 32 vCPUs (Intel Xeon).", "PBEsol single point, 2 runs (16 atoms, spin-polarised): 17 s (24 k-points) and 53 s (100 k-points) on 4 vCPUs (Intel Xeon).", "PBEsol single point with band energies, 2 runs (16 atoms, 100 k-points, spin-polarised): 12 s (bands at 8 k-points) and 16 s (bands at 45 k-points) on 16 vCPUs (Intel Xeon).", "PBEsol DFPT permittivity and Born charges with their ground state (16 atoms, 12 k-points, spin-polarised): 73 s on 16 vCPUs (Intel Xeon).", "PBEsol DFPT permittivity and Born charges with their ground state (16 atoms, 30 k-points, further k-points of its own for the field's response, spin-polarised): 74 s on 16 vCPUs (Intel Xeon).", "Together these used 11 vCPU-hours."]}}